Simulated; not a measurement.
{"formula": "MgMnF4", "space_group": "Cm", "property": "effective masses", "method": {"name": "r²SCAN+U without spin–orbit coupling or phonons, as the bare bands' conductivity masses, averaged over each edge's carriers at 300 K", "program": "The DFT code and BoltzTraP2 26.3.1"}, "notes": ["A carrier's mass is the harmonic mean over directions.", "The distance to the next band is the least at one k-point, among the states within 0.1 eV of the edge.", "The moments are held in their order, which a real crystal may have lost at 300 K. Another order, even of nearly the same energy, can halve or double a heavy mass.", "These masses can depend strongly on the U, and with the same U two codes differed by a quarter in one of our tests. Real carriers in such a crystal may hop as small polarons, which are left out.", "Coordinates of k are in the reciprocal axes of the conventional cell.", "The remaining notes are on the crystal's structure and ground state.", "In our tests on five chlorides and bromides, the gap in r²SCAN with a U was up to 1.5 eV too narrow. We have tested no fluoride, whose gap may be several eV too narrow.", "r²SCAN+U can choose the wrong magnetic order, or give one to a crystal that really has none."], "caution": "Some of these results are doubtful; see the notes after them.", "values": {"electron_mass_mₑ": 0.56, "electron_density_of_states_mass_mₑ": 0.55, "effective_density_of_conduction_states_at_300_K_per_cm3": 1e+19, "conduction_bottom_at": "Γ", "distance_to_the_next_conduction_band_of_its_spin_eV": 1.17, "hole_mass_mₑ": 21, "hole_masses_by_direction_mₑ": {"at 9° from c": 12, "along b": 28, "at 9° from the normal to the bc plane": 40}, "hole_density_of_states_mass_mₑ": 14, "effective_density_of_valence_states_at_300_K_per_cm3": 1.3e+21, "valence_top_at": "zone-boundary point k = (0, 0, 0.5)", "distance_to_the_next_valence_band_of_its_spin_eV": 0.06}, "structure": {"cell": {"a": 7.172, "b": 7.113, "c": 6.311, "beta": 121.94}, "sites": [["Mg", "2a", 0, 0, 0], ["Mg", "2a", 0.4398, 0, 0.8794], ["Mn", "4b", -0.009, 0.2564, 0.442], ["F", "2a", 0.1152, 0, 0.7762], ["F", "2a", 0.327, 0, 0.2611], ["F", "2a", 0.6716, 0, 0.7707], ["F", "2a", 0.9182, 0, 0.2637], ["F", "4b", 0.0427, 0.2806, 0.1071], ["F", "4b", 0.322, 0.2075, 0.621]], "relaxed_in": "r²SCAN+U (U = 1.7 eV on Mn)", "starting_structure": "a calculated one from the Materials Project"}, "ground_state": {"method": "r²SCAN+U", "program": "dft", "energy_above_hull_meV_per_atom": 58, "magnetic_order": "antiferromagnetic"}, "notes_on_the_results": {"notes": ["The remaining notes are on the crystal's structure and ground state.", "The crystal's relaxation moved far from the starting structure.", "Another structure of this formula, one from Alexandria in space group P2_1/c, lies 51 meV per atom below the crystal."], "on_the_method": {"known_error": "We have no test on magnets or on bands as narrow as its holes', whose masses depend strongly on the functional and the U, and whose real carriers often hop as small polarons."}}, "run_times": {"this_property": ["r²SCAN+U single point with band energies, 5 runs (12 atoms, 288 k-points, spin-polarised): from 39 s (bands at 248 k-points) to 70 s (bands at 320 k-points) on 16 vCPUs (Intel Xeon), summing to 4.0 min.", "BoltzTraP2, band interpolation and Boltzmann transport (12 atoms, 6 bands, 664 irreducible k-points): 11 s on 4 vCPUs (AMD EPYC).", "Together these used 66 vCPU-minutes."]}}